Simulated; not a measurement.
{"formula": "CsLi2(OH)3", "space_group": "P2_1/m", "property": "effective masses", "method": {"name": "r²SCAN without spin–orbit coupling or phonons, as the bare bands' conductivity masses, averaged over each edge's carriers at 300 K", "program": "The DFT code and BoltzTraP2 26.3.1", "known_error": "We have no test on bands as narrow as its holes', whose masses depend strongly on the functional, and whose real carriers often hop as small polarons, while in our tests the electrons' masses of 12 semiconductors were 8% off HSE06's."}, "notes": ["A carrier's mass is the harmonic mean over directions.", "The distance to the next band is the least at one k-point, among the states within 0.1 eV of the edge.", "The remaining notes are on the crystal's structure and ground state.", "The gap in r²SCAN is typically 20 to 30% too narrow, by our tests."], "caution": "The crystal's structure or ground state is in some doubt; see the notes after the results.", "structure": {"cell": {"a": 6.353, "b": 5.291, "c": 6.32, "beta": 106.17}, "sites": [["Cs", "2e", 0.2253, 0.25, 0.3436], ["Li", "4f", 0.3155, 0.5036, 0.8497], ["O", "2e", 0.0906, 0.25, 0.8163], ["O", "2e", 0.5705, 0.25, 0.9022], ["O", "2e", 0.712, 0.25, 0.3818], ["H", "2e", -0.0314, 0.25, 0.878], ["H", "2e", 0.6157, 0.25, 0.7692], ["H", "2e", 0.8409, 0.25, 0.5067]], "relaxed_in": "r²SCAN", "starting_structure": "a measured one from the Crystallography Open Database"}, "values": {"electron_mass_mₑ": 0.52, "electron_masses_by_direction_mₑ": {"at 31° from the normal to the ab plane": 0.48, "along b": 0.53, "at 31° from a": 0.56}, "electron_density_of_states_mass_mₑ": 0.52, "effective_density_of_conduction_states_at_300_K_per_cm3": 9.3e+18, "conduction_bottom_at": "Γ", "distance_to_the_next_conduction_band_eV": 0.72, "hole_mass_mₑ": 6.7, "hole_masses_by_direction_mₑ": {"at 29° from a": 4.7, "at 29° from the normal to the ab plane": 5.9, "along b": 15}, "hole_density_of_states_mass_mₑ": 8.2, "effective_density_of_valence_states_at_300_K_per_cm3": 5.9e+20, "valence_top_at": "Γ", "distance_to_the_next_valence_band_eV": 0.0}, "ground_state": {"method": "r²SCAN", "program": "dft", "energy_above_hull_meV_per_atom": 0, "magnetic_order": "none"}, "notes_on_the_results": {"notes": ["The remaining notes are on the crystal's structure and ground state.", "Learned potentials relaxed some other structures of this formula and put them higher, and DFT didn't calculate them, so one may still be lower."]}, "run_times": {"this_property": ["r²SCAN single point with band energies, 5 runs (18 atoms, 54 k-points): from 7 s (bands at 75 k-points) to 12 s (bands at 285 k-points) on 16 vCPUs (AMD EPYC), summing to 43 s.", "r²SCAN single point with band energies (18 atoms, 54 k-points, bands at 29 k-points): 10 s on 4 vCPUs (AMD EPYC).", "BoltzTraP2, band interpolation and Boltzmann transport (18 atoms, 7 bands, 583 irreducible k-points): 32 s on 4 vCPUs (AMD EPYC).", "Together these used 14 vCPU-minutes."]}}